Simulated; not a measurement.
{"formula": "Sc2Se", "space_group": "P6_3/mmc", "property": "magnetic ground state among collinear orders", "method": {"name": "r²SCAN", "program": "dft", "known_error": "On metals with no moment on V to Ni or in an f shell in our tests, it told rightly whether a magnet has a net moment or is an antiferromagnet in 4 of 7, gave moments to 7 of 18 that have no magnetic order, and made weak magnets' moments several times too large. Its competing phases and elements may have used any of our builds. Put on one zero, their energies agreed within 0.13 meV per atom in nine of ten, but about one magnetic run in fifty ended in another state."}, "notes": ["The moments are spins alone, and a site's is that within a sphere whose radius is about 0.4 of its atom's shortest bond.", "r²SCAN can give a metal moments that are too large, or that the real one lacks, and can choose the wrong order."], "caution": "Some of these results are doubtful; see the notes after them.", "values": {"magnetic_order": "ferromagnetic", "kind_of_order_is_decided_in_this_method": true, "net_moment_μB_per_formula_unit": 1.46, "magnetisation_T": 0.25, "site_moments_μB": {"Sc": 0.35}, "spin_polarisation_at_fermi_level_percent": -57, "list_of_orders": [{"order": "parallel spins", "energy_meV_per_magnetic_atom": 0}, {"order": "spins opposed in none of the Sc–Sc pairs at 3.26 Å, all at 3.62 Å and all at 5.08 Å", "energy_meV_per_magnetic_atom": 5.5}, {"order": "spins opposed in all of the Sc–Sc pairs at 3.26 Å, none at 3.62 Å and none at 5.08 Å (0.2 μB on Sc)", "energy_meV_per_magnetic_atom": 11.0}, {"order": "spins opposed in all of the Sc–Sc pairs at 3.26 Å, all at 3.62 Å and all at 5.08 Å (0.2 μB on Sc)", "energy_meV_per_magnetic_atom": 13.2}]}, "structure": {"cell": {"a": 3.568, "c": 12.298}, "sites": [["Sc", "4f", "1/3", "2/3", 0.1029], ["Se", "2b", 0, 0, 0.25]], "relaxed_in": "r²SCAN", "starting_structure": "a calculated one from the Alexandria database"}, "ground_state": {"method": "r²SCAN", "program": "dft", "energy_above_hull_meV_per_atom": 68}, "notes_on_the_results": {"notes": ["By their coarse meshes of k-points, the list's energies can be several meV off.", "The polarisation is averaged over about 0.1 eV, and is negative since it favours the minority spin.", "Another structure of this formula, one built by analogy with a form of Sc₂Te, in space group Pnma, lies 42 meV per atom below the crystal.", "This is the lowest state found from 11 collinear starts. The list's distances and energies, per Sc, are from rougher runs with fewer k-points, on the structure relaxed from parallel spins. With the full k-points, and relaxed only where that promised a gain, the best other state lies 6.3 meV per Sc higher. The list leaves out the state without moments, which lies at +78."]}}